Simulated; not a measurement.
{"formula": "Bi2MoO6", "space_group": "P2_1/c", "property": "the electronic and static permittivities, Born charges and optical vibrations at Γ", "method": {"name": "the dielectric response, starting from the crystal as relaxed in r²SCAN", "program": "our DFT code", "run_in": "r²SCAN", "as_run": ["Our DFT code calculated the response to a field and the vibrations at Γ by perturbation theory in r²SCAN, for the relaxed crystal."], "by_quantity": ["birefringence: r²SCAN, of the electrons alone, at long wavelengths; in size", "refractive index: r²SCAN, of the electrons alone, at long wavelengths"], "in_general": "Perturbation theory gives the electronic permittivity and, except in most magnets, the Born charges. Where it can't take the ground state's functional, another stands in. Harmonic vibrations give the ions' part. Against measurements, r²SCAN's electronic permittivity was typically 5% off (HSE06's 2%), at worst 31% high or 66% low, and the top frequency 3%. Across 120 crystals, r²SCAN's static permittivity was typically 4% off below 20, and 21% above. Our DFT code gives the electrons' response and force constants. A repeat uses VASP. Our own scripts take slopes where runs give only forces or Berry phases, impose symmetry and sum rules, find the modes, and apply Gonze and Lee's formulas."}, "notes": ["Our DFT code calculated the response to a field and the vibrations at Γ by perturbation theory in r²SCAN, for the relaxed crystal."], "values": {"electronic_permittivity": 5.08, "static_permittivity": 29.7, "refractive_index": 2.253, "birefringence": 0.025, "lowest_optical_vibration_at_Γ_in_cm⁻¹": 22, "highest_vibration_at_Γ_without_the_longitudinal_shift_in_cm⁻¹": 924, "highest_vibration_at_Γ_with_the_longitudinal_shift_in_cm⁻¹": 925}, "structure": {"cell": {"a": 17.296, "b": 22.561, "c": 5.6, "beta": 90.56}, "sites": [["Bi", "4e", 0.0717, 0.1928, 0.022], ["Bi", "4e", 0.0906, 0.6908, 0.0702], ["Bi", "4e", 0.0908, 0.5697, 0.495], ["Bi", "4e", 0.2414, 0.5696, 0.9988], ["Bi", "4e", 0.2418, 0.1957, 0.4982], ["Bi", "4e", 0.2438, 0.6886, 0.5662], ["Bi", "4e", 0.4066, 0.6944, 0.9871], ["Bi", "4e", 0.4113, 0.0649, 0.4972], ["Mo", "4e", 0.0844, 0.0681, 0.5028], ["Mo", "4e", 0.2666, 0.0614, 0.0024], ["Mo", "4e", 0.416, 0.183, 0.0092], ["Mo", "4e", 0.4189, 0.5563, 0.5074], ["O", "4e", 0.0147, 0.0934, 0.7077], ["O", "4e", 0.0144, 0.2481, 0.2813], ["O", "4e", 0.0348, 0.0415, 0.2522], ["O", "4e", 0.0438, 0.6549, 0.4098], ["O", "4e", 0.1381, 0.0084, 0.6226], ["O", "4e", 0.1381, 0.1333, 0.4125], ["O", "4e", 0.1657, 0.6149, 0.7474], ["O", "4e", 0.1681, 0.7498, 0.2603], ["O", "4e", 0.1726, 0.6158, 0.2485], ["O", "4e", 0.1801, 0.2486, 0.7494], ["O", "4e", 0.2051, 0.0081, 0.1226], ["O", "4e", 0.2082, 0.1153, 0.8734], ["O", "4e", 0.2993, 0.6511, 0.9057], ["O", "4e", 0.3137, 0.0994, 0.2548], ["O", "4e", 0.3199, 0.0266, 0.7606], ["O", "4e", 0.3404, 0.228, 0.1214], ["O", "4e", 0.349, 0.7462, 0.2461], ["O", "4e", 0.3518, 0.604, 0.3705], ["O", "4e", 0.3675, 0.509, 0.7119], ["O", "4e", 0.3723, 0.1392, 0.7757], ["O", "4e", 0.4591, 0.1431, 0.252], ["O", "4e", 0.473, 0.5216, 0.2722], ["O", "4e", 0.4775, 0.6008, 0.693], ["O", "4e", 0.4881, 0.2272, 0.884]], "relaxed_in": "r²SCAN", "starting_structure": "a measured one from the Crystallography Open Database"}, "notes_on_the_results": {"notes": ["Electronic permittivity ε∞, with the ions held: 5.04 along b, and from 5.04 to 5.15 in the plane of a and c, with a mean of 5.08. Well below the gap and above the vibrations, the mean gives a refractive index of 2.253, and the birefringence is 0.025.", "Born charges in e, as means over directions, with their range over an element's sites: Bi +4.11 to +5.67, Mo +4.84 to +5.26, O −2.75 to −1.90.", "Static permittivity, with the ions free and the cell held: 25.7 along b, and from 28.1 to 35.1 in the plane of a and c, with a mean of 29.7. Of the 24.6 that the ions add to the mean, 2.53 comes from the vibration at 74 cm⁻¹ (kinetic energy 39% Mo, 38% O and 22% Bi). The lowest vibration that adds 0.1 or more is at 32 cm⁻¹ (59% Bi, 22% Mo and 19% O), and adds 0.61. The polar vibrations' mean frequency, weighted by what each adds and taken over inverse squares, is 68 cm⁻¹.", "Optical vibrations at Γ, without the longitudinal shift, run from 22 to 924 cm⁻¹, and number 429. The lowest one's kinetic energy is 73% Bi, 14% O and 13% Mo, and the highest one's 93% O. With the field that a long polar wave brings, the highest frequency in any direction is 925 cm⁻¹."]}, "run_times": {"this_calculation": ["Our DFT code, r²SCAN DFPT Γ-point phonons, permittivity and Born charges with their ground state (144 atoms, 8 k-points, further k-points of its own for the field's response): 7.2 h on 16 vCPUs (Intel Xeon)."]}}